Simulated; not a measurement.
{"formula": "Tl3Ba2US6", "space_group": "C2/m", "property": "electric field gradients and quadrupole couplings", "method": {"name": "r²SCAN+rVV10", "program": "dft", "known_error": "In our tests on 74 crystals, none a known magnet or with a U, 83 quadrupole couplings lay typically 10% from the measured ones, but small ones can be far off, and in four salts with nearly degenerate d orbitals Fe's Mössbauer splittings were mostly 1.6 to 3 times too large."}, "notes": ["The gradients are for atoms at rest. Vzz is the tensor's principal value of largest size. A coupling is the size of eQVzz/h, for the isotope's tabulated quadrupole moment Q (Stone, IAEA, INDC(NDS)-0833, 2021). A site's number counts its element's sites in the structure's order.", "Spin–orbit coupling is left out, which can move the gradients at and beside Tl and U. In our tests it moved some heavy elements' by next to nothing, and Bi's in Bi₂Se₃ by over half.", "We haven't compared a gradient at Tl1 and Tl2 with measurement, so the known error doesn't cover it.", "The gradients are those of the magnetic state, whose order, uneven filling of the orbitals or slight distortion can give a site a gradient or an asymmetry that the structure's symmetry forbids. Where it makes a site's atoms differ, the largest is given. An NQR line leaves out the hyperfine field of that order, which would split it.", "The remaining notes are on the crystal's structure and ground state.", "A partly filled 5f shell has several states in r²SCAN, and a calculation can end in one that is up to 0.1 eV per atom above the lowest, with another gap and another ranking of the magnetic orders.", "The ground state's moments on uranium are the spins alone, without the orbital moments that spin–orbit coupling brings. The real moments on uranium, and their order, may be quite different, or they may vanish.", "r²SCAN puts the filled 5f levels of uranium too high and the empty ones too low, so the real gap may be much wider than r²SCAN's.", "With spin–orbit coupling a gap in r²SCAN+rVV10 is usually too narrow, so it needn't be nearer the real one than the gap without.", "r²SCAN+rVV10 can choose the wrong magnetic order, or give one to a crystal that really has none."], "caution": "Some of these results are doubtful; see the notes after them.", "structure": {"cell": {"a": 7.633, "b": 13.117, "c": 7.544, "beta": 109.01}, "sites": [["Tl", "2a", 0, 0, 0], ["Tl", "4g", 0, 0.3361, 0], ["Ba", "4h", 0, 0.1663, 0.5], ["U", "2d", 0, 0.5, 0.5], ["S", "4i", 0.2887, 0, 0.7237], ["S", "8j", 0.2118, 0.3588, 0.7083]], "relaxed_in": "r²SCAN+rVV10", "starting_structure": "a calculated one from the Alexandria database"}, "values": {"sites": {"Tl1": {"Vzz_1e21_V_per_m2": 15.1, "asymmetry": 0.59}, "Tl2": {"Vzz_1e21_V_per_m2": -5.39, "asymmetry": 0.82}, "Ba": {"Vzz_1e21_V_per_m2": 7.23, "asymmetry": 0.35, "isotope": "137Ba", "quadrupole_coupling_size_MHz": 41.2, "highest_NQR_line_MHz": 21.0}, "U": {"Vzz_1e21_V_per_m2": null}, "S1": {"Vzz_1e21_V_per_m2": 1.23, "asymmetry": 0.98, "isotope": "33S", "quadrupole_coupling_size_MHz": 2.07, "highest_NQR_line_MHz": 1.19}, "S2": {"Vzz_1e21_V_per_m2": -1.19, "asymmetry": 0.85, "Vzz_axis": "at 41° to its shortest bond (to U)", "isotope": "33S", "quadrupole_coupling_size_MHz": 1.99, "highest_NQR_line_MHz": 1.11}}}, "ground_state": {"method": "r²SCAN+rVV10", "program": "dft", "energy_above_hull_meV_per_atom": 11, "magnetic_order": "antiferromagnetic"}, "notes_on_the_results": {"notes": ["In 10²¹ V/m², Vzz comes out as +9.18 (asymmetry 0.03) at U. That isn't given as a value, since the f shell may be partly filled, and this calculation can't be relied on for which of its orbitals are filled.", "By Löwdin's projections, S1's p orbital along the axis of Vzz holds 1.51 electrons, and the two across it 1.55 each on average; S2's p orbital along the axis of Vzz holds 1.53 electrons, and the two across it 1.53 each on average. These counts move charge from anions to cations, so they compare only between sites with like neighbours, and to about 0.03 electron. In our tests an imbalance of under 0.2 electron followed the gradient poorly.", "Where the asymmetry is near 1, Vzz's sign and axis say little.", "The remaining notes are on the crystal's structure and ground state.", "The spins lie 7.5 Å or more apart and hardly couple, so they would be paramagnetic at all but the lowest temperatures."]}, "run_times": {"this_property": ["r²SCAN+rVV10 single point with electric field gradients (24 atoms, 75 k-points, spin-polarised): 44 s on 16 vCPUs (AMD EPYC).", "r²SCAN+rVV10 single point (24 atoms, 75 k-points, spin-polarised): 63 s on 16 vCPUs (AMD EPYC).", "Together these used 29 vCPU-minutes."]}}